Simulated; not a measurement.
{"material": "GaAs/ZnS₀.₁₂₅Se₀.₅Te₀.₃₇₅ on GaAs(110)", "family": "junctions between semiconductors of different families", "design": {"substrate": "GaAs", "face": "110", "first": "GaAs", "second": "ZnS0.125Se0.5Te0.375"}, "junction": "GaAs/ZnS₀.₁₂₅Se₀.₅Te₀.₃₇₅ on GaAs(110)", "substrate": "GaAs", "face": "110", "method": "VASP. Each layer is strained to the substrate's lattice and relaxed in r²SCAN+rVV10. Its band edges are HSE06's, plus the shift that spin–orbit coupling gives the valence edge in r²SCAN. A superlattice of the two, relaxed in r²SCAN, lines them up. An alloy's conduction edge is the centre of its lowest unfolded valley. Its valence edge comes from the centre of its cell's three top levels, split again by the standard three-band formula, with its parents' calculated splitting under this strain and the cell's own strength of spin–orbit coupling.", "check_against_measurements": {"summary": "Against 14 measured junctions between families, the barrier for holes missed by 0.38 eV on average and by up to 0.75. Ten have germanium or its tin alloy as one side, six of them from one laboratory, and all ten steps came out too large in size. Only two join a III–V to a II–VI, and both came out about 0.2 eV too small. The other two, with silicon and copper chloride, came out 0.6 eV too small, and silicon-rich layers were left out of these rules after that was seen. Ten were measured on (001), where the offset depends on the interface's make-up, and all were calculated on (110). Barriers for electrons missed by 0.34 on average, their changes were no better than predicting none, and the gaps weren't scored.", "properties": {"barrier for holes": {"bar": "missed, with values 0.38 eV off on average against a bar of 0.34, though its error in a change is 0.17 where predicting no change has 0.49", "least_change_taken_as_resolved": "0.65 eV"}}, "failed": {"barrier for electrons": "an error in a change of 0.34 eV, against a bar of 0.17 and 0.33 for predicting no change"}}, "limits": "The atoms are at rest and the interfaces abrupt. Each layer is taken as coherent and uniform, whether or not it could be grown so. This method's gaps are mostly too small, by up to about 0.3 eV in cubic III–V compounds, 0.5 in cubic II–VI ones and 0.9 in ZnO, so it can close a narrow gap that is really open. Real interfaces between families mix and dope each other, which is left out. Against the centre of the top levels in cells of 256 atoms, in r²SCAN without spin–orbit coupling, an alloy's valence edge was mostly within 0.04 eV, but up to 0.12 too low in alloys of very unlike anions, whose highest, partly localised level lay up to 0.18 above it. The small cell also mixes the valleys, so the conduction edge can lie 0.3 eV above the cell's lowest level, and is then uncertain by about 0.1.", "definition": "A barrier is the step in energy that a carrier meets in passing from the first layer into the second, as the mean of the superlattice's two interfaces. For electrons it is the second layer's conduction edge less the first's, and for holes the first layer's valence edge less the second's.", "barriers_eV": {"HSE06": {"electrons": 0.331, "holes": 0.392}, "HSE06 with spin–orbit coupling": {"electrons": 0.331, "holes": 0.345}}, "alignment_as_calculated": "of type I, with both carriers in the first layer, though its smaller barrier is near enough to zero for the method's error to change the type", "first_layer": {"material": "GaAs", "cell": "four atoms", "unstrained_a_by_Vegards_law_A": 5.651, "mean_strain_in_plane_percent": 0.0, "strain_along_growth_axis_percent": -0.0, "mean_tensile_stress_in_plane_GPa": -0.0, "mean_bond_lengths_A": {"Ga–As": 2.447}, "band_gap_eV": {"HSE06": 1.412, "HSE06 with spin–orbit coupling": 1.304}, "HSE06_valleys_above_conduction_edge_eV": {"Γ": [-0.0], "L": [0.35, 0.35, 0.35, 0.35], "Δ": [0.62, 0.62, 0.62], "X": [0.65, 0.65, 0.65]}, "r2SCAN_splitting_of_top_two_valence_bands_eV": 0.0, "structure_before_relaxing": {"cell_A": [[3.996, 0.0, 0.0], [0.0, 5.651, 0.0], [0.0, 0.0, 3.996]], "symbols": ["Ga", "As", "Ga", "As"], "positions_A": [[0.0, 0.0, 0.999], [0.0, 1.413, 2.997], [1.998, 2.826, 2.997], [1.998, 4.238, 0.999]]}, "structure_after_relaxing": {"cell_A": [[3.996, 0.0, 0.0], [0.0, 5.651, 0.0], [0.0, 0.0, 3.996]], "symbols": ["Ga", "As", "Ga", "As"], "positions_A": [[0.0, 0.0, 0.999], [0.0, 1.413, 2.997], [1.998, 2.826, 2.997], [1.998, 4.238, 0.999]]}}, "second_layer": {"material": "ZnS0.125Se0.5Te0.375", "cell": "one special quasirandom structure of 32 atoms", "unstrained_a_by_Vegards_law_A": 5.778, "mean_strain_in_plane_percent": -2.2, "strain_along_growth_axis_percent": 1.83, "mean_tensile_stress_in_plane_GPa": -2.6, "mean_bond_lengths_A": {"Zn–S": 2.357, "Zn–Se": 2.446, "Zn–Te": 2.579}, "band_gap_eV": {"HSE06": 2.135, "HSE06 with spin–orbit coupling": 1.98}, "HSE06_valleys_above_conduction_edge_eV": {"Γ": [0.0], "L": [1.06, 1.07, 0.72, 0.73], "X": [1.04, 1.04, 0.76], "Δ": [1.13, 1.12, 0.86]}, "splitting_of_top_two_valence_bands_from_its_parents_under_this_strain_eV": 0.141, "small_cells_own_highest_level_above_the_valence_edge_eV": -0.002, "structure_before_relaxing": {"cell_A": [[7.992, 0.0, 0.0], [0.0, 11.302, 0.0], [0.0, 0.0, 8.281]], "symbols": ["Zn", "Se", "Zn", "Se", "Zn", "Se", "Zn", "Se", "Zn", "Se", "Zn", "S", "Zn", "Te", "Zn", "Se", "Zn", "Se", "Zn", "S", "Zn", "Te", "Zn", "Se", "Zn", "Te", "Zn", "Te", "Zn", "Te", "Zn", "Te"], "positions_A": [[0.0, 0.0, 1.035], [0.0, 1.413, 3.105], [1.998, 2.826, 3.105], [1.998, 4.238, 1.035], [0.0, 0.0, 5.176], [0.0, 1.413, 7.246], [1.998, 2.826, 7.246], [1.998, 4.238, 5.176], [0.0, 5.651, 1.035], [0.0, 7.064, 3.105], [1.998, 8.476, 3.105], [1.998, 9.889, 1.035], [0.0, 5.651, 5.176], [0.0, 7.064, 7.246], [1.998, 8.476, 7.246], [1.998, 9.889, 5.176], [3.996, 0.0, 1.035], [3.996, 1.413, 3.105], [5.994, 2.826, 3.105], [5.994, 4.238, 1.035], [3.996, 0.0, 5.176], [3.996, 1.413, 7.246], [5.994, 2.826, 7.246], [5.994, 4.238, 5.176], [3.996, 5.651, 1.035], [3.996, 7.064, 3.105], [5.994, 8.476, 3.105], [5.994, 9.889, 1.035], [3.996, 5.651, 5.176], [3.996, 7.064, 7.246], [5.994, 8.476, 7.246], [5.994, 9.889, 5.176]]}, "structure_after_relaxing": {"cell_A": [[7.992, 0.0, 0.0], [0.0, 11.302, 0.0], [0.0, 0.0, 8.32]], "symbols": ["Zn", "Se", "Zn", "Se", "Zn", "Se", "Zn", "Se", "Zn", "Se", "Zn", "S", "Zn", "Te", "Zn", "Se", "Zn", "Se", "Zn", "S", "Zn", "Te", "Zn", "Se", "Zn", "Te", "Zn", "Te", "Zn", "Te", "Zn", "Te"], "positions_A": [[0.142, 0.108, 1.05], [0.026, 1.444, 3.106], [1.988, 2.849, 3.109], [1.973, 4.177, 1.069], [0.09, 0.173, 5.207], [0.025, 1.449, 7.308], [1.908, 2.947, 7.287], [1.958, 4.156, 5.168], [-0.053, 5.537, 1.13], [0.068, 6.978, 3.095], [1.913, 8.597, 3.041], [1.953, 9.933, 1.076], [0.008, 5.599, 5.102], [0.029, 6.991, 7.295], [1.979, 8.699, 7.366], [1.961, 9.913, 5.171], [3.831, 0.002, 1.139], [3.972, 1.464, 3.087], [6.01, 2.836, 3.05], [6.039, 4.154, 1.078], [3.896, 0.071, 5.079], [3.977, 1.436, 7.292], [6.088, 2.934, 7.363], [6.027, 4.147, 5.174], [4.075, 5.429, 1.055], [3.963, 6.989, 3.108], [6.116, 8.371, 3.113], [6.016, 9.933, 1.076], [3.983, 5.488, 5.203], [3.939, 6.984, 7.307], [5.976, 8.507, 7.271], [6.023, 9.934, 5.152]]}}, "superlattice_before_relaxing": {"cell_A": [[7.992, 0.0, 0.0], [0.0, 11.302, 0.0], [0.0, 0.0, 32.624]], "symbols": ["Ga", "As", "Ga", "As", "Ga", "As", "Ga", "As", "Ga", "As", "Ga", "As", "Ga", "As", "Ga", "As", "Ga", "As", "Ga", "As", "Ga", "As", "Ga", "As", "Ga", "As", "Ga", "As", "Ga", "As", "Ga", "As", "Ga", "As", "Ga", "As", "Ga", "As", "Ga", "As", "Ga", "As", "Ga", "As", "Ga", "As", "Ga", "As", "Ga", "As", "Ga", "As", "Ga", "As", "Ga", "As", "Ga", "As", "Ga", "As", "Ga", "As", "Ga", "As", "Zn", "Se", "Zn", "Se", "Zn", "Se", "Zn", "Se", "Zn", "Se", "Zn", "S", "Zn", "Te", "Zn", "Se", "Zn", "Se", "Zn", "S", "Zn", "Te", "Zn", "Se", "Zn", "Te", "Zn", "Te", "Zn", "Te", "Zn", "Te", "Zn", "Se", "Zn", "Se", "Zn", "Se", "Zn", "Se", "Zn", "Se", "Zn", "S", "Zn", "Te", "Zn", "Se", "Zn", "Se", "Zn", "S", "Zn", "Te", "Zn", "Se", "Zn", "Te", "Zn", "Te", "Zn", "Te", "Zn", "Te"], "positions_A": [[0.0, 0.0, 0.999], [0.0, 1.413, 2.997], [1.998, 2.826, 2.997], [1.998, 4.238, 0.999], [0.0, 0.0, 4.995], [0.0, 1.413, 6.993], [1.998, 2.826, 6.993], [1.998, 4.238, 4.995], [0.0, 0.0, 8.991], [0.0, 1.413, 10.989], [1.998, 2.826, 10.989], [1.998, 4.238, 8.991], [0.0, 0.0, 12.987], [0.0, 1.413, 14.984], [1.998, 2.826, 14.984], [1.998, 4.238, 12.987], [0.0, 5.651, 0.999], [0.0, 7.064, 2.997], [1.998, 8.476, 2.997], [1.998, 9.889, 0.999], [0.0, 5.651, 4.995], [0.0, 7.064, 6.993], [1.998, 8.476, 6.993], [1.998, 9.889, 4.995], [0.0, 5.651, 8.991], [0.0, 7.064, 10.989], [1.998, 8.476, 10.989], [1.998, 9.889, 8.991], [0.0, 5.651, 12.987], [0.0, 7.064, 14.984], [1.998, 8.476, 14.984], [1.998, 9.889, 12.987], [3.996, 0.0, 0.999], [3.996, 1.413, 2.997], [5.994, 2.826, 2.997], [5.994, 4.238, 0.999], [3.996, 0.0, 4.995], [3.996, 1.413, 6.993], [5.994, 2.826, 6.993], [5.994, 4.238, 4.995], [3.996, 0.0, 8.991], [3.996, 1.413, 10.989], [5.994, 2.826, 10.989], [5.994, 4.238, 8.991], [3.996, 0.0, 12.987], [3.996, 1.413, 14.984], [5.994, 2.826, 14.984], [5.994, 4.238, 12.987], [3.996, 5.651, 0.999], [3.996, 7.064, 2.997], [5.994, 8.476, 2.997], [5.994, 9.889, 0.999], [3.996, 5.651, 4.995], [3.996, 7.064, 6.993], [5.994, 8.476, 6.993], [5.994, 9.889, 4.995], [3.996, 5.651, 8.991], [3.996, 7.064, 10.989], [5.994, 8.476, 10.989], [5.994, 9.889, 8.991], [3.996, 5.651, 12.987], [3.996, 7.064, 14.984], [5.994, 8.476, 14.984], [5.994, 9.889, 12.987], [0.142, 0.108, 17.034], [0.026, 1.444, 19.089], [1.988, 2.849, 19.092], [1.973, 4.177, 17.053], [0.09, 0.173, 21.191], [0.025, 1.449, 23.292], [1.908, 2.947, 23.27], [1.958, 4.156, 21.152], [7.938, 5.537, 17.113], [0.068, 6.978, 19.079], [1.913, 8.597, 19.025], [1.953, 9.933, 17.06], [0.008, 5.599, 21.085], [0.029, 6.991, 23.279], [1.979, 8.699, 23.35], [1.961, 9.913, 21.154], [3.831, 0.002, 17.122], [3.972, 1.464, 19.071], [6.01, 2.836, 19.034], [6.039, 4.154, 17.061], [3.896, 0.071, 21.062], [3.977, 1.436, 23.276], [6.088, 2.934, 23.346], [6.027, 4.147, 21.157], [4.075, 5.429, 17.038], [3.963, 6.989, 19.091], [6.116, 8.371, 19.097], [6.016, 9.933, 17.059], [3.983, 5.488, 21.187], [3.939, 6.984, 23.291], [5.976, 8.507, 23.255], [6.023, 9.934, 21.135], [0.142, 0.108, 25.354], [0.026, 1.444, 27.41], [1.988, 2.849, 27.412], [1.973, 4.177, 25.373], [0.09, 0.173, 29.511], [0.025, 1.449, 31.612], [1.908, 2.947, 31.591], [1.958, 4.156, 29.472], [7.938, 5.537, 25.434], [0.068, 6.978, 27.399], [1.913, 8.597, 27.345], [1.953, 9.933, 25.38], [0.008, 5.599, 29.406], [0.029, 6.991, 31.599], [1.979, 8.699, 31.67], [1.961, 9.913, 29.475], [3.831, 0.002, 25.443], [3.972, 1.464, 27.391], [6.01, 2.836, 27.354], [6.039, 4.154, 25.382], [3.896, 0.071, 29.382], [3.977, 1.436, 31.596], [6.088, 2.934, 31.666], [6.027, 4.147, 29.478], [4.075, 5.429, 25.359], [3.963, 6.989, 27.412], [6.116, 8.371, 27.417], [6.016, 9.933, 25.38], [3.983, 5.488, 29.507], [3.939, 6.984, 31.611], [5.976, 8.507, 31.575], [6.023, 9.934, 29.456]]}, "superlattice_after_relaxing": {"cell_A": [[7.992, 0.0, 0.0], [0.0, 11.302, 0.0], [0.0, 0.0, 32.624]], "symbols": ["Ga", "As", "Ga", "As", "Ga", "As", "Ga", "As", "Ga", "As", "Ga", "As", "Ga", "As", "Ga", "As", "Ga", "As", "Ga", "As", "Ga", "As", "Ga", "As", "Ga", "As", "Ga", "As", "Ga", "As", "Ga", "As", "Ga", "As", "Ga", "As", "Ga", "As", "Ga", "As", "Ga", "As", "Ga", "As", "Ga", "As", "Ga", "As", "Ga", "As", "Ga", "As", "Ga", "As", "Ga", "As", "Ga", "As", "Ga", "As", "Ga", "As", "Ga", "As", "Zn", "Se", "Zn", "Se", "Zn", "Se", "Zn", "Se", "Zn", "Se", "Zn", "S", "Zn", "Te", "Zn", "Se", "Zn", "Se", "Zn", "S", "Zn", "Te", "Zn", "Se", "Zn", "Te", "Zn", "Te", "Zn", "Te", "Zn", "Te", "Zn", "Se", "Zn", "Se", "Zn", "Se", "Zn", "Se", "Zn", "Se", "Zn", "S", "Zn", "Te", "Zn", "Se", "Zn", "Se", "Zn", "S", "Zn", "Te", "Zn", "Se", "Zn", "Te", "Zn", "Te", "Zn", "Te", "Zn", "Te"], "positions_A": [[0.007, 0.036, 1.08], [-0.001, 1.479, 3.043], [1.995, 2.878, 3.049], [1.984, 4.248, 1.048], [0.0, 0.045, 5.032], [0.001, 1.472, 7.023], [1.997, 2.885, 7.029], [2.0, 4.3, 5.038], [-0.0, 0.061, 9.023], [-0.002, 1.46, 11.029], [1.995, 2.869, 11.014], [1.996, 4.29, 9.027], [-0.002, 0.062, 13.04], [0.019, 1.451, 15.044], [1.993, 2.835, 14.907], [1.998, 4.313, 12.983], [0.004, 5.626, 1.179], [-0.002, 7.143, 3.069], [1.993, 8.549, 2.998], [1.989, 9.937, 0.974], [0.001, 5.707, 5.051], [0.0, 7.118, 7.044], [1.997, 8.533, 7.039], [2.001, 9.939, 5.027], [0.0, 5.704, 9.037], [-0.005, 7.126, 11.025], [1.996, 8.536, 11.055], [1.996, 9.948, 9.045], [0.005, 5.718, 13.021], [0.001, 7.061, 15.048], [1.994, 8.474, 15.044], [1.999, 9.947, 13.079], [3.99, -0.011, 1.151], [3.996, 1.481, 3.067], [5.996, 2.888, 3.025], [6.01, 4.246, 0.999], [3.995, 0.054, 5.052], [3.994, 1.473, 7.041], [5.993, 2.884, 7.037], [5.991, 4.299, 5.033], [3.995, 0.058, 9.033], [3.996, 1.464, 11.032], [5.994, 2.879, 11.061], [5.994, 4.289, 9.049], [3.996, 0.072, 13.043], [3.974, 1.451, 15.053], [5.997, 2.821, 15.032], [5.99, 4.303, 13.069], [3.993, 5.599, 1.165], [3.998, 7.139, 3.047], [5.998, 8.554, 3.046], [6.004, 9.952, 1.057], [3.994, 5.719, 5.04], [3.995, 7.12, 7.037], [5.994, 8.526, 7.033], [5.991, 9.944, 5.049], [3.994, 5.7, 9.023], [3.999, 7.129, 11.003], [5.994, 8.543, 10.994], [5.994, 9.954, 9.01], [3.987, 5.725, 12.994], [3.989, 7.056, 15.021], [5.991, 8.413, 14.859], [5.99, 9.953, 12.984], [0.156, 0.044, 16.993], [0.026, 1.393, 19.056], [1.987, 2.811, 19.03], [1.984, 4.179, 16.984], [0.088, 0.127, 21.155], [0.026, 1.39, 23.261], [1.911, 2.887, 23.237], [1.957, 4.094, 21.11], [7.916, 5.574, 16.946], [0.062, 6.905, 19.02], [1.914, 8.522, 19.018], [1.972, 9.84, 17.05], [0.008, 5.54, 21.033], [0.028, 6.935, 23.23], [1.981, 8.638, 23.296], [1.957, 9.865, 21.117], [3.81, 0.02, 16.987], [3.963, 1.407, 19.011], [6.002, 2.785, 18.998], [6.008, 4.138, 17.029], [3.893, 0.022, 21.008], [3.979, 1.373, 23.233], [6.087, 2.871, 23.297], [6.028, 4.087, 21.117], [4.075, 5.506, 16.864], [3.957, 6.911, 19.047], [6.106, 8.296, 19.064], [5.995, 9.88, 17.026], [3.982, 5.422, 21.146], [3.943, 6.928, 23.248], [5.977, 8.458, 23.22], [6.021, 9.881, 21.09], [0.146, 0.044, 25.317], [0.029, 1.391, 27.37], [1.987, 2.805, 27.39], [1.975, 4.123, 25.34], [0.086, 0.113, 29.47], [0.017, 1.392, 31.587], [1.909, 2.938, 31.657], [1.963, 4.086, 29.475], [7.94, 5.483, 25.389], [0.07, 6.915, 27.364], [1.915, 8.531, 27.268], [1.963, 9.875, 25.319], [0.012, 5.531, 29.374], [0.012, 6.999, 31.538], [1.991, 8.68, 31.534], [1.961, 9.871, 29.354], [3.844, -0.057, 25.406], [3.973, 1.413, 27.349], [6.014, 2.777, 27.281], [6.039, 4.103, 25.322], [3.908, -0.0, 29.325], [3.988, 1.398, 31.535], [6.092, 2.927, 31.587], [6.038, 4.084, 29.385], [4.075, 5.381, 25.324], [3.964, 6.924, 27.396], [6.118, 8.311, 27.426], [6.023, 9.862, 25.368], [3.997, 5.409, 29.494], [3.972, 6.992, 31.561], [5.984, 8.591, 31.73], [6.028, 9.864, 29.479]]}, "run_times": ["r²SCAN+rVV10 relaxation of a strained layer in VASP, 2 runs (4 to 32 atoms): 31 to 1,683 s each on 16 vCPUs (AMD EPYC).", "r²SCAN and HSE06 levels of a strained layer in VASP, 2 runs (4 to 32 atoms): 118 to 1,478 s each on 16 vCPUs (AMD EPYC).", "r²SCAN levels of a strained layer, without and with spin–orbit coupling, in VASP, 2 runs (4 to 32 atoms): 30 to 1,069 s each on 16 vCPUs (AMD EPYC).", "r²SCAN relaxation of the superlattice in VASP (128 atoms): 3,822 s on 60 vCPUs (AMD EPYC)."]}